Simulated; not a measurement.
{"formula": "TiSn6F16", "space_group": "C2/c", "property": "large polarons", "method": {"name": "r²SCAN+rVV10, by Fröhlich's model and Feynman's solution of it, from the band masses, the Born charges and the vibrations at Γ, with the response to a field in r²SCAN", "program": "dft", "known_error": "In our tests on six simple semiconductors and halides, the electrons' coupling lay within 20% of the value that follows from measurements in five (listed by Devreese, arXiv:cond-mat/0004497) and was half of it in CuCl (whose measured phonon we took from memory), and holes, edges of d or f bands and compounds of Pb, Bi or Po weren't tested."}, "notes": ["Spin–orbit coupling is left out. Where an edge is made of the levels of Sn, other than s levels, it can change that carrier's mass severalfold, and the other values change with the mass.", "Masses are in electron masses, at the polar phonons' energy from each band edge, and α is the Fröhlich coupling. The model leaves out short-range forces, which can trap a carrier whatever its α.", "Here k is in the reciprocal vectors of the cell that is given.", "The remaining notes are on the crystal's structure and ground state.", "The gap of a halide in r²SCAN+rVV10 is typically 25 to 35% too narrow, by our tests."], "caution": "Some of these results are doubtful; see the notes after them.", "values": {"electron_frohlich_coupling": null, "electron_polaron_binding_meV": null, "electron_polaron_mass_m_e": null, "hole_frohlich_coupling": 9.42, "hole_polaron_binding_meV": null, "hole_polaron_mass_m_e": null, "mean_longitudinal_polar_phonon_meV": 37}, "structure": {"cell": {"a": 17.811, "b": 7.586, "c": 10.885, "beta": 90.97}, "sites": [["Ti", "4e", 0, 0.1709, 0.25], ["Sn", "8f", 0.0702, 0.331, 0.8929], ["Sn", "8f", 0.1437, 0.1048, 0.5295], ["Sn", "8f", 0.2073, 0.4103, 0.179], ["F", "8f", 0.0419, 0.1671, 0.093], ["F", "8f", 0.068, 0.346, 0.3008], ["F", "8f", 0.069, 0.0023, 0.797], ["F", "8f", 0.1307, 0.4947, 0.0116], ["F", "8f", 0.1504, 0.3594, 0.7504], ["F", "8f", 0.1607, 0.1593, 0.9541], ["F", "8f", 0.2202, 0.0068, 0.6575], ["F", "8f", 0.235, 0.1319, 0.4053]], "relaxed_in": "r²SCAN+rVV10", "starting_structure": "a calculated one from the Materials Project"}, "ground_state": {"method": "r²SCAN+rVV10", "program": "dft", "energy_above_hull_meV_per_atom": 0, "magnetic_order": "none"}, "notes_on_the_results": {"notes": ["ε∞ is 3.28 and ε₀ is 22.2, and 1/ε∞ − 1/ε₀, as a mean over directions, is 0.260. The longitudinal polar modes that screen most lie between 13 and 76 meV. One mean stands for them only roughly.", "Electrons, at a point near k = (0.92, 0, −0.42): their bands are flat in some direction, so they have no mass, and the model doesn't apply.", "Holes, at a point near k = (1, 0.33, 0): the conductivity mass is 2.7, and α uses ⟨√m⟩² = 3.2. Summed over the polar modes, α is 9.42, and with a mean phonon of 37 meV the length √(ħ/2mω) is 5.7 Å. The polaron is bound by 459 meV, and its mass is 480. With the band's anisotropy, the coupling is taken to add to the polaron's mass as α = 10.93 would in a round band. By direction and band, the masses run from about 1.7 to 9.9 or more, so one mass stands for them only roughly. The polaron's binding and mass count as no value, since so strongly coupled a carrier may well trap itself and hop, which a large polaron's model doesn't describe.", "The lowest vibration at Γ, at 14 cm⁻¹, is too near zero to tell whether the crystal would distort."]}, "run_times": {"this_property": ["r²SCAN+rVV10 finite-difference Γ-point phonons with their ground state (46 atoms, 24 k-points): 25 min on 16 vCPUs (Intel Xeon).", "r²SCAN DFPT permittivity and Born charges with their ground state (46 atoms, 24 k-points, further k-points of its own for the field's response): 98 s on 16 vCPUs (AMD EPYC).", "r²SCAN+rVV10 single point with band energies, 5 runs (46 atoms, 18 k-points): from 12 s (bands at 1 k-point) to 2.2 min (bands at 197 k-points) on 16 vCPUs, summing to 4.3 min.", "Together these used 8.3 vCPU-hours."]}}